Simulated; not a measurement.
{"formula": "YMgPt6", "space_group": "P4/mmm", "property": "plasma frequency and Fermi velocity", "method": {"name": "r²SCAN", "program": "The DFT code and BoltzTraP2 26.3.1", "known_error": "In our tests on 28 metals, its plasma frequencies missed the measured ones by 13% in the median and were mostly too high, most of all in the magnets Fe and FeSn, at 1.7 and 2.6 times the measured."}, "notes": ["BoltzTraP2 interpolated the bands from 369 irreducible k-points. The sums over the Fermi surface are at 300 K, without spin–orbit coupling. The plasma frequency is Drude's, unscreened. All electrons are taken to have one mean free path λ, which isn't calculated. Correlations that make electrons heavier are left out."], "structure": {"cell": {"a": 4.027, "c": 7.983}, "sites": [["Y", "1a", 0, 0, 0], ["Mg", "1b", 0, 0, 0.5], ["Pt", "1c", 0.5, 0.5, 0], ["Pt", "1d", 0.5, 0.5, 0.5], ["Pt", "4i", 0, 0.5, 0.2627]], "relaxed_in": "r²SCAN", "starting_structure": "a calculated one from the Alexandria database"}, "values": {"plasma_frequency_eV": 4.82, "rms_fermi_velocity_1e5_m_per_s": 4.07, "resistivity_times_mean_free_path_1e-16_ohm_m2": 9.5, "lowest_plasma_frequency_eV": 4.29, "highest_plasma_frequency_eV": 5.06, "resistivity_times_mean_free_path_along_best_axis_1e-16_ohm_m2": 8.8, "resistivity_times_mean_free_path_along_worst_axis_1e-16_ohm_m2": 11.3}, "ground_state": {"method": "r²SCAN", "program": "dft", "energy_above_hull_meV_per_atom": 8, "magnetic_order": "none"}, "notes_on_the_results": {"notes": ["The plasma frequency is 5.06 eV in the ab plane and 4.29 along c, with a root mean square of 4.82. On their own k-mesh, these sums have 0.87 states per eV and atom at the Fermi level.", "The resistivity times λ is 8.80 × 10⁻¹⁶ Ω m² in the ab plane and 11.3 along c, with a harmonic mean of 9.50."]}, "run_times": {"this_property": ["r²SCAN single point with band energies, 2 runs (8 atoms, 384 k-points): 15 s (bands at 65 k-points) and 18 s (bands at 160 k-points) on 4 vCPUs (AMD EPYC).", "r²SCAN single point with band energies, 3 runs (8 atoms, 384 k-points): from 9 s (bands at 369 k-points) to 13 s (bands at 320 k-points) on 16 vCPUs (AMD EPYC), summing to 34 s.", "BoltzTraP2, band interpolation and Boltzmann transport, 3 runs (8 atoms, 6 bands): from 8 s (65 irreducible k-points) to 11 s (369 irreducible k-points) on 4 vCPUs (AMD EPYC), summing to 27 s.", "Together these used 13 vCPU-minutes."]}}